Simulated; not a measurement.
{"formula": "YHfAu4", "space_group": "P4/mmm", "property": "surface energy and work function", "of": {"face": "(1 0 0)", "terminations": ["YAu2, with HfAu2 at 1.81 Å beneath it as cut", "HfAu2, with YAu2 at 1.81 Å beneath it as cut"]}, "method": {"name": "r²SCAN on a slab", "program": "dft", "known_error": "In our r²SCAN tests, work functions were 0.2 eV too low on average and up to 0.7 (37 faces of 16 crystals), and five elements' mean surface energies within 21% of measurement; compounds' are untested."}, "notes": ["The surface stress is rough: in our test on one face of a metal, it went from 0.8 to 1.9 N/m with the mesh and the thickness.", "The slab's two sides differ, so its energy and stress are their means, and any pair of numbers is in the order of the terminations.", "The slab is bare and stoichiometric. A learned potential (PET-OMat) chose its cut and starting positions, from which r²SCAN relaxed it, with its middle held. A reconstruction may have been missed, and no other thickness was tried.", "The values leave out spin–orbit coupling."], "structure": {"cell": {"a": 3.623, "c": 8.908}, "sites": [["Y", "1a", 0, 0, 0], ["Hf", "1d", 0.5, 0.5, 0.5], ["Au", "2g", 0, 0, 0.341], ["Au", "2h", 0.5, 0.5, 0.1762]], "relaxed_in": "r²SCAN", "starting_structure": "a calculated one from the Open Quantum Materials Database", "slab": {"atoms": 24, "thickness_A": 14.5, "surface_cell": {"a": 3.62, "b": 8.91, "gamma": 90.0}}}, "values": {"mean_surface_energy_J_per_m2": 1.76, "work_function_eV": [3.6, 4.34], "mean_tensile_surface_stress_averaged_over_directions_N_per_m": 0.6, "outer_atoms_move_out_from_slab_middle_A": [{"Y": 0.01, "Au": -0.17}, {"Hf": -0.33, "Au": 0.06}]}, "ground_state": {"method": "r²SCAN", "program": "dft", "energy_above_hull_meV_per_atom": 3, "magnetic_order": "none"}, "notes_on_the_results": {"notes": ["The cut breaks 12.4 Au–Au (2.95 Å), 12.4 Hf–Au (2.93 Å), 12.4 Y–Au (3.00 Å), 3.1 Hf–Hf (3.62 Å) and 3.1 Y–Y (3.62 Å) bonds per nm², for the two new faces together.", "Another cut of this face gives 1.64 J/m².", "Another cut of this face gives 1.6 J/m²."]}, "run_times": {"this_property": ["The learned potential PET-OMat, first guess at the structure, which DFT may not use (6 atoms): 10 s on 4 vCPUs (AMD EPYC).", "The learned potential PET-OMat, screening and relaxations of candidate slabs, 3 runs (at most 112 atoms): from 29 s (1 face) to 3.4 min (14 faces) on 16 vCPUs (AMD EPYC), summing to 4.7 min.", "r²SCAN relaxation in a fixed cell, 6 runs (cell with vacuum): from 16 s (12 atoms, 100 k-points, 4 steps) to 97 s (48 atoms, 25 k-points, 5 steps) on 16 vCPUs, summing to 4.6 min.", "r²SCAN single point, 8 runs: from 25 s (12 atoms, 960 k-points) to 2.3 min (48 atoms, 56 k-points, cell with vacuum) on 16 vCPUs, summing to 7.9 min.", "r²SCAN single point, 4 runs: from 30 s (6 atoms, 1,800 k-points) to 83 s (6 atoms, 2,002 k-points) on 4 vCPUs (Intel Xeon), summing to 3.9 min.", "Together these used 4.9 vCPU-hours.", "These runs were for 6 cuts of its faces together."]}}